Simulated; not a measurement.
{"formula": "La12Co6Pt", "space_group": "Im-3", "property": "magnetic ground state among collinear orders", "method": {"name": "r²SCAN", "program": "dft", "known_error": "On metals of V to Ni other than oxides and halides in our tests, it told rightly whether a magnet has a net moment or is an antiferromagnet in 82 of 96, made strong magnets' net moments 14% too large on average, and gave moments to 13 of 22 that have no magnetic order. Its competing phases and elements may have used any of our builds. Put on one zero, their energies agreed within 0.13 meV per atom in nine of ten, but about one magnetic run in fifty ended in another state."}, "notes": ["The moments are spins alone, and a site's is that within a sphere whose radius is about 0.4 of its atom's shortest bond.", "The values with spin–orbit coupling rest on a further run, with no atom moved and the spins started along c. All the others leave it out.", "r²SCAN puts the magnetic metals Cr, Fe and Co too low in energy beside many of their compounds, so one that has been made can seem unstable, most of all where that element is among its competing phases.", "Plain r²SCAN's moments in the antiferromagnetic metals that we tested were about right where the measured ones are large, but 1 to 2 μB too high where those are about 2 μB or less. Plain r²SCAN also gives moments, small or large, to many metals that have no magnetic order."], "caution": "Some of these results are doubtful; see the notes after them.", "structure": {"cell": {"a": 10.034}, "sites": [["La", "24g", 0, 0.1891, 0.3029], ["Co", "12e", 0.1128, 0, 0.5], ["Pt", "2a", 0, 0, 0]], "relaxed_in": "r²SCAN", "starting_structure": "a guess, made by putting other elements into a known structure and scaling its cell"}, "values": {"magnetic_order": "antiferromagnetic", "kind_of_order_is_decided_in_this_method": false, "net_moment_μB_per_formula_unit": 0.0, "site_moments_μB": {"La": [0.12, -0.12, 0.08, -0.08, 0.03, -0.03], "Co": [1.06, -1.06, 0.95, -0.95, 0.86, -0.86]}, "with_spin_orbit": {"sizes_of_spin_moments_μB": {"Co": {"from": 0.85, "to": 1.05}}}, "without_it_on_the_same_k_points": {"sizes_of_spin_moments_μB": {"Co": {"from": 0.86, "to": 1.06}}}, "list_of_orders": [{"order": "spins opposed in 2/3 of the Co–Co pairs at 4.04 Å and 2/3 at 6.44 Å", "energy_meV_per_magnetic_atom": -19.8}, {"order": "the ground state's order (spins opposed in 1/3 of the Co–Co pairs at 4.04 Å and 2/3 at 6.44 Å)", "energy_meV_per_magnetic_atom": -17.0}, {"order": "spins opposed in all of the Co–Co pairs at 4.04 Å and all at 6.44 Å (1.0 μB on only 2/3 of the Co)", "energy_meV_per_magnetic_atom": -6.1}, {"order": "spins opposed in all of the Co–Co pairs at 4.04 Å and half at 6.44 Å (0.9 μB on only 2/3 of the Co)", "energy_meV_per_magnetic_atom": -5.8}, {"order": "parallel spins", "energy_meV_per_magnetic_atom": 0}]}, "ground_state": {"method": "r²SCAN", "program": "dft", "energy_above_hull_meV_per_atom": 122}, "notes_on_the_results": {"notes": ["By their coarse meshes of k-points, the list's energies can be several meV off.", "The magnetic order is undecided, since the lowest states are too close to rank with confidence. One of them has a net moment of 0.8 μB per formula unit, and the values are for another. Spins are parallel out to 2.26 Å, and opposed in 1/3 of the Co–Co pairs at 4.05 Å. The spins form alternating (100) layers, 1.1 to 2.8 Å apart.", "This is the lowest state found from ten collinear starts. The list's distances and energies, per Co, are from rougher runs with fewer k-points, on the structure relaxed from parallel spins. With the two compared states relaxed and with the full k-points, this state lies 19.9 meV per Co below parallel spins. The order that is lowest in the list ends 1.5 meV per Co above this one. The list leaves out further states, from +0.5 up.", "By our own fit to the orders' energies, the couplings compete. So a non-collinear order, which this search leaves out, may be lower.", "In its magnetic order, a distortion strains the crystal by up to 0.6% and shifts atoms by up to 0.06 Å, which is averaged out in the structure that is given."]}}